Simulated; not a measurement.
{"material": "amorphous La₄₁Hf₃₆Ti₂₃ oxide", "family": "amorphous high-κ oxides", "design": {"base": "La", "second": "Ti", "second_percent": 23, "third": "Hf", "third_percent": 36, "fourth": null, "fourth_percent": 0, "nitrogen": 0}, "nominal_atomic_percent": {"Hf": 12.88, "La": 14.67, "O": 64.22, "Ti": 8.23}, "method": "One cell of this glass, which learned potentials quenched from the melt and DFT then relaxed. One cell's values scatter about the glass's. Springs kept the hot anions from pairing. So fast a quench leaves more disorder than a real glass has, and the composition may really crystallise or unmix. VASP then calculated the cells in r²SCAN+rVV10 at one k-point, without spin. A cell counts as relaxed if no force is over 0.15 eV/Å. A learned potential proposes how the ions follow a strain or a field, and directions in which it slides are pinned. That can leave one cell's modulus a fifth too high. The moduli are Voigt's averages, an upper bound. Neighbours are counted within 1.32 times the cation's usual distance to its three nearest anions, and their means are over the cations. The mean bond length averages each kind of bond's median. The formation energy is from the elements' crystals and molecules, whose runs had their own cutoff and k-meshes, with no correction. The electrons' responses are plain r²SCAN's. The spectrum is of independent electrons on a finer mesh, with the empty bands raised by HSE06's shift. Tauc's line is fitted where α is 30,000 to 200,000 per cm, and no gap is given where it ends well below the cells' lowest transitions. The index is at 633 nm, from ε∞ in a finite field, with that spectrum's dispersion.", "check_against_measurements": {"summary": "Against measurements on dense films and bulk glasses of oxides and oxynitrides, this method's mean error, and its root-mean-square error in a change, were: density 1% low and 5% (45 cases); Young's modulus 18% low and 21% (29 cases); index 1% high and 3% (34 cases); dielectric constant κ 3% low and 37% (76 cases); Tauc gap 13% low and 23% (31 cases, and 1 with no value). Over amorphous materials of all sorts, they were 1% high and 2% for 50 bond lengths, and 1% high and 13% for 53 coordination numbers. No formation energy or thermal conductivity was compared.", "properties": {"density": {"bar": "met", "least_change_taken_as_resolved": "12%"}, "Young's modulus": {"bar": "missed, with an error in a change of 21% (23% among films), against a bar of 11% and 64% for predicting no change", "least_change_taken_as_resolved": "26%"}, "refractive index": {"bar": "missed, with an error in a change of 4.1% among films, against a bar of 3.5% and 19% for predicting no change", "least_change_taken_as_resolved": "7%"}, "dielectric constant κ": {"bar": "missed, with an error in a change of 37% (45% among films), against a bar of 15% and 90% for predicting no change", "least_change_taken_as_resolved": "57%"}, "Tauc gap": {"bar": "missed, with an error in a change of 23%, against a bar of 9% and 39% for predicting no change", "least_change_taken_as_resolved": "26%"}, "mean bond length": {"bar": "missed, with an error in a change of 2.7% among films, against a bar of 2% and 22% for predicting no change", "least_change_taken_as_resolved": "4%"}, "mean coordination number": {"bar": "missed, with an error in a change of 13% (15% among films), against a bar of 10% and 69% for predicting no change", "least_change_taken_as_resolved": "17%"}}}, "known_limit": "In the comparison with measurements, five of nine films with much La or Zr had a calculated κ of 1.6 to 1.8 times the measured one, though two of LaLuO₃ had a third too little. So a rise in κ that comes from adding either may not be real.", "atoms_in_the_cell": {"Hf": 13, "La": 14, "O": 63, "Ti": 8}, "density_g_per_cm3": 6.789, "youngs_modulus_gpa": 102.461, "mean_coordination": 6.371, "mean_bond_length_angstrom": 2.257, "formation_energy_ev_per_atom": -3.662, "static_dielectric_constant": 19.944, "refractive_index": 2.092, "tauc_gap_ev": 4.501, "bulk_modulus_gpa": 105.116, "shear_modulus_gpa": 38.302, "electronic_dielectric_constant": 4.229, "hse06_gap_between_levels_at_gamma_ev": 4.344, "failures": [], "structure_from_the_learned_potential": {"cubic_cell_side_angstrom": 11.153, "positions_angstrom": {"Hf": [[8.88, 8.103, 3.519], [0.484, 9.954, 2.893], [6.358, 4.474, 8.11], [1.259, 1.231, 8.639], [8.331, 11.013, 1.076], [4.897, 6.855, 10.564], [7.552, 2.778, 5.681], [5.701, 7.465, 5.625], [6.168, 9.985, 10.083], [0.129, 1.236, 0.281], [8.552, 6.14, 0.159], [10.306, 9.405, 10.198], [4.284, 3.857, 4.906]], "La": [[6.479, 5.644, 2.793], [7.277, 2.643, 10.567], [2.378, 6.93, 4.689], [8.048, 7.59, 8.297], [3.421, 10.528, 4.682], [3.108, 8.895, 8.137], [1.144, 6.665, 10.642], [1.504, 2.479, 3.566], [5.508, 1.902, 2.515], [2.935, 10.123, 0.451], [10.874, 10.672, 6.34], [3.478, 3.151, 10.376], [9.216, 3.352, 2.744], [9.989, 3.697, 8.081]], "O": [[10.875, 7.917, 2.867], [2.544, 3.376, 1.543], [9.816, 7.325, 10.216], [1.378, 7.031, 8.314], [1.108, 0.067, 4.429], [5.707, 3.538, 6.376], [6.653, 8.983, 6.642], [0.109, 4.367, 3.448], [7.505, 9.771, 2.767], [9.23, 1.735, 4.76], [0.263, 2.736, 9.888], [4.534, 4.205, 2.93], [7.863, 2.814, 7.692], [5.503, 2.568, 8.955], [4.58, 10.837, 2.515], [6.703, 0.844, 5.08], [8.022, 4.752, 9.391], [3.82, 1.908, 4.276], [7.947, 1.165, 2.606], [10.512, 5.521, 0.995], [6.912, 3.498, 3.891], [0.362, 6.089, 5.659], [1.063, 8.586, 6.084], [5.316, 2.94, 0.54], [2.086, 1.045, 10.6], [9.759, 10.112, 3.917], [8.205, 9.725, 10.448], [3.033, 5.342, 11.035], [10.239, 10.322, 1.056], [1.886, 6.143, 2.344], [10.261, 8.885, 8.115], [4.977, 5.24, 9.298], [4.705, 5.901, 4.879], [0.008, 1.827, 7.202], [5.017, 8.58, 3.794], [10.937, 2.14, 2.005], [6.602, 6.192, 7.055], [2.451, 4.323, 5.0], [2.226, 9.058, 3.208], [6.671, 0.091, 8.465], [10.939, 0.058, 9.624], [0.92, 8.912, 10.945], [9.009, 4.202, 5.731], [7.171, 7.274, 4.303], [3.107, 2.002, 8.18], [6.492, 0.342, 0.365], [9.124, 1.45, 0.14], [5.476, 8.42, 9.053], [4.313, 10.93, 9.596], [5.308, 8.963, 0.611], [9.426, 7.762, 5.551], [4.797, 6.303, 1.376], [4.767, 0.033, 6.712], [1.783, 10.723, 7.648], [3.209, 7.947, 10.323], [6.955, 6.931, 10.459], [8.51, 10.764, 6.172], [8.163, 7.273, 1.74], [7.87, 4.415, 1.087], [1.388, 0.122, 1.693], [9.795, 6.109, 7.503], [3.856, 8.272, 6.073], [9.353, 5.961, 3.6]], "Ti": [[3.261, 5.045, 1.727], [8.378, 0.256, 4.27], [9.741, 5.92, 5.49], [0.084, 7.498, 7.163], [11.102, 5.952, 2.619], [6.741, 10.759, 6.697], [4.671, 1.035, 8.26], [5.683, 9.404, 2.388]]}}, "structure_relaxed_by_dft": {"cubic_cell_side_angstrom": 11.142, "positions_angstrom": {"Hf": [[8.841, 8.095, 3.471], [0.422, 9.907, 2.845], [6.375, 4.477, 8.124], [1.3, 1.218, 8.616], [8.314, 10.927, 1.095], [4.895, 6.86, 10.553], [7.533, 2.764, 5.696], [5.707, 7.446, 5.633], [6.141, 9.978, 10.086], [0.185, 1.47, 0.228], [8.554, 6.098, 0.142], [10.291, 9.388, 10.239], [4.311, 3.846, 4.909]], "La": [[6.468, 5.635, 2.787], [7.336, 2.595, 10.553], [2.394, 6.937, 4.668], [8.058, 7.603, 8.296], [3.38, 10.525, 4.667], [3.112, 8.879, 8.132], [1.151, 6.657, 10.634], [1.499, 2.515, 3.604], [5.51, 1.892, 2.501], [2.875, 10.128, 0.47], [10.857, 10.658, 6.303], [3.54, 3.185, 10.317], [9.202, 3.378, 2.815], [10.008, 3.718, 8.008]], "O": [[10.899, 7.852, 2.974], [2.549, 3.343, 1.522], [9.812, 7.317, 10.205], [1.397, 7.036, 8.304], [1.097, 0.08, 4.349], [5.699, 3.53, 6.406], [6.652, 8.963, 6.653], [0.094, 4.409, 3.563], [7.436, 9.772, 2.796], [9.216, 1.745, 4.764], [0.311, 2.864, 9.804], [4.517, 4.188, 2.921], [7.886, 2.809, 7.693], [5.536, 2.552, 8.95], [4.528, 10.831, 2.496], [6.69, 0.847, 5.068], [8.045, 4.744, 9.411], [3.806, 1.908, 4.271], [7.97, 1.157, 2.6], [10.51, 5.522, 1.003], [6.842, 3.482, 3.924], [0.39, 6.122, 5.66], [1.076, 8.602, 6.043], [5.365, 2.929, 0.518], [2.144, 1.163, 10.576], [9.731, 10.089, 3.942], [8.177, 9.725, 10.365], [3.034, 5.35, 11.014], [10.01, 9.87, 1.191], [1.892, 6.115, 2.343], [10.277, 8.893, 8.106], [4.972, 5.236, 9.281], [4.731, 5.883, 4.857], [0.009, 1.787, 7.2], [4.959, 8.581, 3.816], [10.973, 2.317, 1.972], [6.599, 6.185, 7.056], [2.474, 4.326, 5.032], [2.223, 9.097, 3.06], [6.652, 0.088, 8.46], [11.013, 0.071, 9.742], [0.918, 8.888, 10.983], [8.972, 4.211, 5.694], [7.142, 7.31, 4.266], [3.125, 2.019, 8.137], [6.476, 0.309, 0.401], [9.194, 1.347, 0.181], [5.464, 8.403, 9.053], [4.292, 10.918, 9.58], [5.294, 8.932, 0.614], [9.385, 7.736, 5.526], [4.796, 6.277, 1.369], [4.759, 0.023, 6.695], [1.791, 10.719, 7.629], [3.202, 7.962, 10.329], [6.951, 6.91, 10.442], [8.495, 10.779, 6.187], [8.134, 7.256, 1.714], [7.878, 4.383, 1.099], [1.143, 0.094, 1.541], [9.813, 6.115, 7.485], [3.858, 8.225, 6.082], [9.295, 5.952, 3.577]], "Ti": [[3.262, 5.013, 1.715], [8.357, 0.259, 4.266], [9.753, 5.921, 5.453], [0.102, 7.5, 7.154], [11.097, 5.949, 2.634], [6.732, 10.74, 6.697], [4.678, 1.028, 8.247], [5.629, 9.388, 2.395]]}}, "run_times": ["melt and quench on the learned potential PET-MAD-S 1.6 (with VASP's single points, to correct its pressure), 6 runs (98 to 103 atoms): 8,024 to 16,709 s each on 4 vCPUs (AMD EPYC).", "r²SCAN+rVV10 relaxation in VASP, 6 runs (98 to 103 atoms): 367 to 2,422 s each on 16 vCPUs (AMD EPYC, Intel Xeon).", "r²SCAN response to a field in VASP, 4 runs (98 to 103 atoms): 1,535 to 4,609 s each on 16 vCPUs (AMD EPYC, Intel Xeon).", "r²SCAN+rVV10 force constants in VASP, 4 runs (98 to 103 atoms): 903 to 1,500 s each on 16 vCPUs (AMD EPYC, Intel Xeon).", "r²SCAN+rVV10 elastic constants in VASP, 6 runs (98 to 103 atoms): 2,072 to 3,828 s each on 16 vCPUs (AMD EPYC).", "HSE06 levels in VASP, 4 runs (98 to 103 atoms): 394 to 582 s each on 16 vCPUs (AMD EPYC, Intel Xeon).", "r²SCAN optical spectrum in VASP, 4 runs (98 to 103 atoms): 975 to 1,465 s each on 16 vCPUs (AMD EPYC, Intel Xeon)."]}